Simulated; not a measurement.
{"formula": "Sr2BiGeSe5", "space_group": "Cmc2_1", "property": "orbital make-up of the electronic states", "method": {"name": "r²SCAN+rVV10, with Löwdin's projections of the states", "program": "our DFT code", "known_error": "In our tests on 61 crystals, our DFT code and VASP agreed within 0.05 eV on a centre and 1 point on a share nine times in ten, but another choice of orbitals often changes a share by 10 to 60% of itself, and typically moves a centre by 0.1 eV, or by 0.3 for an early metal's d and 0.7 for a metal's p."}, "notes": ["Our DFT code projects the states on free atoms' orbitals, made orthogonal by Löwdin's method, and our own script averages over energy, so counts and shares are approximate.", "A shell's centre is the mean energy of the middle 80% of its filled states, over all its element's atoms, and its marks are the means around their 10% and 90% points. Its count includes its share of the bonds, so a formally empty shell has one too.", "Energies are from the Fermi level, and states are counted down to −17 eV. A shell may have gaps between its marks, so its centre is a mean and needn't be a level. Weight in a distant band can pull a mark far out, and the centre too.", "Densities of states are of both spins, and are converged to about 5%, except beside narrow peaks and in dips. Those at the Fermi level are averaged over about 0.1 eV, so beside a steep edge they take in its tail.", "The rest of the states lies in shells that aren't named, such as most elements' outer s, or in no orbital, as between the atoms. Most metals' empty p shells aren't projected on, so their neighbours' counts and shares take in part of that weight.", "The empty d shell of Sr is projected on for the shares, and not for the counts.", "The d shell of Sr is wide enough to take in part of the neighbours' states, so its weight at the Fermi level can be too high.", "These states are calculated without spin–orbit coupling, which would split Bi 6p and Se 4p."], "structure": {"cell": {"a": 4.415, "b": 18.163, "c": 12.443}, "sites": [["Sr", "4a", 0, 0.114, 0], ["Sr", "4a", 0, 0.1205, 0.3558], ["Bi", "4a", 0, 0.2059, 0.6532], ["Ge", "4a", 0, 0.449, 0.2526], ["Se", "4a", 0, 0.0301, 0.671], ["Se", "4a", 0, 0.289, 0.9997], ["Se", "4a", 0, 0.3201, 0.3189], ["Se", "4a", 0, 0.3553, 0.677], ["Se", "4a", 0, 0.495, 0.9264]], "relaxed_in": "r²SCAN+rVV10", "starting_structure": "a calculated one from the Alexandria database"}, "values": {"filled_shells": {"Bi 6s": {"electrons_per_atom": 2.0, "centre_eV": -11.54, "lower_mark_eV": -14.6, "upper_mark_eV": -5.1}, "Bi 6p": {"electrons_per_atom": 2.3, "centre_eV": null, "lower_mark_eV": null, "upper_mark_eV": -3.1}, "Ge 4s": {"electrons_per_atom": 1.5, "centre_eV": -9.2, "lower_mark_eV": -15.0, "upper_mark_eV": -1.7}, "Ge 4p": {"electrons_per_atom": 2.2, "centre_eV": null, "lower_mark_eV": null, "upper_mark_eV": -2.2}, "Se 4p": {"electrons_per_atom": 4.8, "centre_eV": -3.43, "lower_mark_eV": -5.8, "upper_mark_eV": -2.1}}, "states_at_the_fermi_level_per_eV_per_atom": 0.046, "mean_states_per_eV_per_atom_in_ranges_from_the_fermi_level": {"−1.5 to 0 eV": 0.068, "−0.3 to 0 eV": 0.045, "0 to 0.3 eV": 0.086, "0 to 1.5 eV": 0.29}, "shares_at_the_fermi_level_percent": {"Se 4p": 45, "Ge 4s": 26, "Ge 4p": 12, "Sr 4d": 4, "Bi 6p": 4, "the rest": 8}, "states_at_the_fermi_level_per_eV_per_atom_of_its_element": {"Sr 4d": 0.009, "Bi 6s": 0.002, "Bi 6p": 0.016, "Ge 4s": 0.11, "Ge 4p": 0.05, "Se 4p": 0.037}}, "ground_state": {"method": "r²SCAN+rVV10", "program": "our DFT code", "energy_above_hull_meV_per_atom": 26, "magnetic_order": "none"}, "notes_on_the_results": {"notes": ["Part of Bi 6p lies far down, among the s bands, which pull its lower mark down to −11.6 eV, and can pull its centre too, which comes out at −5.09 eV, so neither is given as a value.", "Part of Ge 4p lies far down, among the s bands, which pull its lower mark down to −14.1 eV, and can pull its centre too, which comes out at −6.23 eV, so neither is given as a value.", "Within 1.5 eV of the Fermi level the density of states, per eV and atom and averaged over about 0.1 eV, is highest (0.83) at +1.40 eV. Within 1.5 eV of the Fermi level it is lowest (0.045) at −0.15 eV.", "The remaining notes are on the crystal's structure and ground state.", "Spin–orbit coupling takes the ground state's density of states at the Fermi level from 0.05 to 0.12 per eV per atom."]}, "run_times": {"this_property": ["Our DFT code, r²SCAN+rVV10 single point with density of states, 2 runs (18 atoms, 192 k-points, 1,350-point k-mesh for the density of states): 3.9 to 6.3 min each on 16 vCPUs (AMD EPYC).", "Of these, the runs added for the analysis of the shells (methods run: r²SCAN+rVV10) used 63 vCPU-minutes.", "Of these, the runs added for the analysis of the Fermi level (methods run: r²SCAN+rVV10) used 1.7 vCPU-hours.", "A calculation may also rest on runs that weren't added for it."]}}